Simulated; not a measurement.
{"property": "core-level binding energies and their shifts (XPS)", "surface": "Mo(110), with half a layer of O in threefold hollows (2×1)", "species": "SiHMe3 (trimethylsilane), adsorbed whole. 1 of its H is bonded to 1 Mo of the surface.", "structure_from": "r²SCAN+rVV10 in our DFT code relaxed it, after a search with a learned potential. It's the lowest structure found in which the adsorbate stays whole, but the search also met a lower product of a reaction. In that functional it lies at -0.94 eV from the clean slab and the free adsorbate.", "series": ["Core levels after adsorption of trimethylsilyl compounds, Me3SiX, on Mo(110), with half a layer of O in threefold hollows (2×1), changing the group X", "Core levels after adsorption of SiHMe3 on metals with adsorbed O, changing the metal, with its usual cover of O", "Core levels after adsorption of SiHMe3 on the metals, nitrides and oxides that meet in selective deposition, changing the surface"], "slab": "The slab was cut from the bulk crystal, with 4 atomic layers. The lowest 2 are held at the bulk's places. Here its cell has 64 Mo, 8 O, Si, 10 H and 3 C in all, on 1.12 nm², which makes 0.89 of the added species per nm². The pattern of O is borrowed from W(110).", "definition": "A binding energy is the energy that takes one electron out of that atom's core shell, with the other electrons relaxed and the nuclei held, as in the main line of an X-ray photoelectron spectrum (XPS). It counts from the Fermi level. For a shift from a gas, the clean face's work function is added. A shift is this line less the other, so that a positive one is a higher binding energy. Its initial-state part is the change in the depth of the shell's Kohn–Sham level without a hole, and its final-state part is the rest, which is negative where the hole is better screened. Satellites, multiplets and vibrations are left out.", "method": "Plane-wave PAW DFT in VASP 6.6.1, in r²SCAN, RPBE and PBEsol, all on that one structure, with a cutoff of 450 eV, real-space projectors, Gaussian smearing of 0.15 eV, a Γ-centred 3×3 mesh, and the Coulomb kernel cut off across the vacuum. The PAW files are Mo_sv, O, Si_GW, H and C. Each energy is the difference of two self-consistent total energies, with and without the hole (ΔSCF). The hole is spherical and has no spin, and the rest of the core is frozen. The runs have no spin. The electron goes to the Fermi level. Our own classical correction, for a charge and its mirror image with the calculated dipole, takes out the repulsion of the hole's periodic images. Charges are Bader's, from critic2, and count the hole's own. They're only a rough guide to a shift, since a hole makes its atom's basin swell, and the border between two atoms of one element moves easily. So a species' gain of Bader electrons overstates what the hole draws from the slab, most of all where its atom is bonded to the surface. A bond here is a distance within about 0.4 Å of the sum of two covalent radii.", "scale": "The calculation gives only differences, so each functional is made to match one measured line of each element, which no shift depends on: Si 2p3/2 at 107.1 eV in SiH4 gas (our estimate from the 107.3 eV that Ozaki et al., 2016 give for Si 2p, which we take for the doublet's centre); C 1s at 290.84 eV in CH4 gas (as given by Wang and Chong, 2025); Mo 3d5/2 at 227.9 eV from the Fermi level in molybdenum (as given by the X-Ray Data Booklet).", "known_errors": "Our lab check was on faces of metals, clean and with atoms or small molecules. r²SCAN missed 19 measured shifts of the substrate's own top atoms by 0.07 eV on average, or 20% of their mean size (RPBE by 0.06 eV and PBEsol by 0.06 eV), and by 0.1 at most, and had the right sign in 15 of the 15 of 0.2 eV or more. It missed 34 binding energies by 0.20 eV on average, or 0.05% (RPBE by 0.26 eV and PBEsol by 0.27 eV), and by 0.7 at most. In a change of those from one species or surface to another it missed by 0.29 eV, or 23% of the changes' mean size. That met our own marks. It had no case like this one, with such a species on this sort of substrate, so these values' errors may be larger. On the molecules by which we chose the PAW files, r²SCAN's shifts differed on average from those of all-electron PySCF, whose whole core relaxes, by 0.18 eV for Si (7%; 6 molecules; 0.11 eV in the final-state part alone), 0.05 eV for C (1%; 10 molecules; 0.03 eV in the final-state part alone) and 0.17 eV for Mo (3%; 4 molecules; 0.04 eV in the final-state part alone). In tests on Al, Cu or Ru, a line moved by 0.02 eV on average and 0.07 at most with the holes twice as far apart, at the same coverage (6 holes, in PBEsol); by 0.01 eV on average and 0.02 at most with a finer k-mesh (6 holes, in PBEsol); by 0.04 eV on average and 0.14 at most with a cutoff of 600 eV and exact projectors (6 holes, in r²SCAN). At the top of a tall species the holes' distance moved one by 0.11 eV. No thicker slab of a metal was tested. No shift of a surface species from a free molecule was checked against measurements, and such a one also has the error of the face's vacuum level. The lines are for this coverage, and include the field of the species in the other cells. In three PBEsol tests outside metals, a quarter of the coverage moved a line by 0.14 to 0.37 eV, or 14 to 27% of the species' change to the vacuum level. A line also depends on its structure: bonds 0.02 Å shorter moved one molecule's Hf 4f by 0.22 eV.", "substrate": {"about": "Its own lines are of a hole in a supercell of 64 atoms of the bulk crystal, at the slab's calculated lattice. The scales' crystals have lattices of their own, so even a pure metal's line can differ a little from the one that sets its scale.", "binding_energy_eV": {"Mo 3d5/2": {"r²SCAN": 227.9, "RPBE": 227.9, "PBEsol": 227.9}}, "clean_face's_work_function_eV": {"r²SCAN": 5.09, "RPBE": 4.9, "PBEsol": 5.16}, "work_function_with_the_species_in_r²SCAN_eV": 4.23}, "lines": [{"line": "Si 2p3/2", "atom": "Si1", "which_is": "Si in SiHMe3, bonded to H and 3 C", "atoms_like_it_with_itself": 1, "bond_lengths_ang": {"H": [1.59], "C": [1.85, 1.86, 1.86]}, "height_over_the_clean_face's_outermost_heavy_atom_ang": 2.2, "binding_energy_eV": {"r²SCAN": 100.26, "RPBE": 100.25, "PBEsol": 100.2}, "shifts": [{"from": "free SiHMe3's Si bonded to H and 3 C", "eV": {"r²SCAN": -0.62, "RPBE": -0.77, "PBEsol": -0.63}, "initial-state_part_in_r²SCAN_eV": 1.77, "final-state_part_in_r²SCAN_eV": -2.39}], "in_r²SCAN": {"bader_charge_without_and_with_the_hole_e": [2.72, 1.62], "species'_gain_of_bader_electrons_with_the_hole": 0.47, "correction_for_the_hole's_images_already_included_eV": -0.08}}, {"line": "C 1s", "atom": "C2", "which_is": "C in SiHMe3, bonded to 3 H and Si", "atoms_like_it_with_itself": 3, "bond_lengths_ang": {"H": [1.09, 1.09, 1.09], "Si": [1.86]}, "height_over_the_clean_face's_outermost_heavy_atom_ang": 2.8, "doubt": "With a hole in every cell the work function is under 2 eV, so the species probably draws too many electrons. In one such test, putting the holes twice as far apart cut those by 30%, and the line by 0.11 eV.", "binding_energy_eV": {"r²SCAN": 284.23, "RPBE": 284.33, "PBEsol": 284.22}, "shifts": [{"from": "free SiHMe3's C bonded to 3 H and Si", "eV": {"r²SCAN": -0.6, "RPBE": -0.67, "PBEsol": -0.61}, "initial-state_part_in_r²SCAN_eV": 1.04, "final-state_part_in_r²SCAN_eV": -1.64}], "in_r²SCAN": {"bader_charge_without_and_with_the_hole_e": [-0.8, -1.42], "species'_gain_of_bader_electrons_with_the_hole": 0.26, "range_of_the_like_atoms'_initial-state_shifts_from_this_one_eV": [0.0, 0.13], "correction_for_the_hole's_images_already_included_eV": -0.22}}, {"line": "Mo 3d5/2", "atom": "Mo3", "which_is": "surface Mo bonded to H, O and 10 Mo", "atoms_like_it_with_itself": 1, "bond_lengths_ang": {"H": [1.99], "O": [2.06], "Mo": "2.61 to 3.21"}, "height_over_the_clean_face's_outermost_heavy_atom_ang": -1.1, "binding_energy_eV": {"r²SCAN": 228.09, "RPBE": 228.04, "PBEsol": 228.04}, "shifts": [{"from": "the substrate's own line", "eV": {"r²SCAN": 0.19, "RPBE": 0.14, "PBEsol": 0.15}, "initial-state_part_in_r²SCAN_eV": 0.33, "final-state_part_in_r²SCAN_eV": -0.14}], "in_r²SCAN": {"bader_charge_without_and_with_the_hole_e": [0.44, 0.0], "correction_for_the_hole's_images_already_included_eV": 0.0}}], "agreement_of_the_functionals": {"shifts_whose_sign_they_agree_on": 3, "shifts_whose_sign_they_disagree_on": 0, "their_mean_span": "0.09 eV, or 19% of the shifts' mean size"}, "clean_face's_top_atoms'_binding_energies_in_r²SCAN_eV": ["Mo bonded to 2 O and 10 Mo, 1.1 Å deep: 228.29", "Mo bonded to O and 10 Mo, 1.2 Å deep: 228.05", "Mo bonded to 14 Mo, 3.4 Å deep: 228.01"], "structure": {"about": "In Å, with z along the outward normal. The atoms with lines are numbered, and the rest of the species and the slab's nearest atoms follow.", "cell_ang": [[10.891, 0.0, 0.0], [-3.63, 10.268, 0.0], [0.0, 0.0, 22.0]], "atoms": ["Si1 0.00 0.00 0.00", "C2 -1.75 0.21 0.60", "Mo3 0.86 0.10 -3.28", "H -0.14 0.21 -1.56", "H -2.14 1.20 0.35", "H -1.76 0.10 1.68", "H -2.41 -0.54 0.16", "C 1.13 1.34 0.62", "H 0.86 2.31 0.21", "H 2.16 1.13 0.37", "H 1.03 1.40 1.71", "C 0.64 -1.72 0.27", "H 1.65 -1.85 -0.14", "H 0.69 -1.91 1.35", "H -0.02 -2.47 -0.16", "O 2.35 0.98 -2.16", "Mo -1.74 0.02 -3.31", "O 3.20 -1.61 -2.17", "O -2.25 -1.62 -2.18", "Mo 1.78 -2.43 -3.36", "O 1.38 3.52 -2.18", "Mo 0.06 -1.22 -5.56", "O -3.16 0.96 -2.18", "Mo 1.89 1.35 -5.51", "Mo -0.04 2.72 -3.39", "Mo 3.72 0.02 -3.30", "O -1.34 -4.18 -2.18", "Mo -0.84 1.34 -5.55", "Mo -0.83 -2.56 -3.31", "Mo 2.81 2.58 -3.31", "Mo 2.78 -1.21 -5.50"]}, "run_times": ["the ground state of a slab in VASP, in PBEsol and then RPBE and then r²SCAN (86 atoms): 2,181 s on 16 vCPUs (AMD EPYC).", "a core hole of a slab in VASP, in PBEsol and then RPBE and then r²SCAN, 3 runs (86 atoms): 2,315 to 4,354 s each on 16 vCPUs (AMD EPYC)."]}